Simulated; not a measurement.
{"material": "GaN with Sc on 25% of the cation sites, stress-free", "wanted": "its permittivity, stiffness and piezoelectric constants", "series": ["GaN with n Sc on cation sites, in a cell of 48 formula units, stress-free: the number n changes", "GaN with 12 X on cation sites, in a cell of 48 formula units, stress-free: the element X changes", "GaN with 12 Sc on cation sites, in a cell of 48 formula units, stress-free: the dopants' arrangement changes"], "method": "Plane-wave PAW DFT in our DFT code, at 0 K, in a neutral periodic cell of 48 formula units, Ga36Sc12N48, with a smooth cutoff centred at 570 eV (510 in HSE06). Structures were searched with the learned potential PET-MAD, and relaxed on the forces of r²SCAN+rVV10. The cations are in one fixed quasi-random arrangement. The cell's a and c are relaxed, and it keeps its hexagonal shape. Values in r²SCAN, PBEsol, LDA and HSE06 are each relaxed again in that functional, on its own lattice. Gaps are between the last filled and the first empty level on four k-points that include Γ, after a search for lower electronic states. Optical permittivities and Born charges are by perturbation theory, on k-points that our DFT code refines. The ions' harmonic response, the stiffness and the Berry phases are by finite differences on a shifted 2×2×2 k-mesh, and in HSE06 on those four points.", "definitions": "Permittivities are relative and at fixed strain, stiffnesses are at fixed field, and piezoelectric constants are the proper ones. All are those of one domain, with no part from moving walls, hopping defects or a change of phase. Axis 3 is c, from a cation to the anion that it bonds along c, and the tensors are averaged about it. d33f = e33/C33 and e31f = e31 − e33·C13/C33 are a clamped film's, kt² = e33²/(e33² + ε₀·ε33·C33), and the sound speed is the longitudinal one at open circuit. The effective polar frequency is that at which one vibration with all the Born charges' strength would give the ions' part of the permittivity. The shifts are means along axis 3, for a field or a strain along it, and linearity is tested only there. Coordinations are Hoppe's effective ones.", "known_errors": ["Mean errors of r²SCAN+rVV10 against measurements at room temperature, with marks that were set beforehand: undoped wurtzites' stiffness, 5% on 15 values (mark 10%); undoped wurtzites' piezoelectric constants, 17% on 6 values (mark 20%); undoped wurtzites' static permittivity, 8% on 5 values (mark 15%); d33 in wurtzite alloys other than AlScN, 57% on 4 values (mark 30%), which misses; their gain in d33, 37% on 6 changes with doping (mark 50%); wurtzites' optical permittivity, 12% on 11 values (mark 10%) and 37% on 5 changes with doping (mark 50%), which misses.", "For GaN alone, the sizes were off by these amounts: static permittivity +0 to +1% (2 values); stiffness −2 to +5% (5 values); optical permittivity +1% (1 value).", "Most alloys' measured values are films' or resonators', and laboratories differ by up to about half, so that error may not all be the method's. Strained films, GaN's piezoelectric constants and hosts other than AlN, GaN and ZnO weren't checked against measurements.", "Against denser k-meshes, in three alloys, the semilocal permittivities, stiffnesses and e33 moved by 0.2% at most, and the shears' e by under 2%.", "In 8 polar cells VASP, along our DFT code's patterns of shifts, differed on average by 12.6% in the ions' part of ε33, 1.2% in e33 and 0.3% in C33.", "In 12 nitride alloys, the standard deviation between two or three quasi-random arrangements was 0 to 8% in e33, 1 to 12% in d33f and 0 to 5% in ε33."], "phases": {"wurtzite": {"static_permittivity_33": {"r²SCAN+rVV10": 12.5, "r²SCAN": 12.57, "PBEsol": 13.21, "LDA": 12.82, "HSE06": 12.13}, "static_permittivity_11": {"r²SCAN+rVV10": 10.39, "r²SCAN": 10.46, "PBEsol": 10.98, "LDA": 10.66, "HSE06": 10.05}, "optical_permittivity_33": {"r²SCAN+rVV10": 5.83, "r²SCAN": 5.82, "PBEsol": 6.35, "LDA": 6.23, "HSE06": 5.45}, "optical_permittivity_11": {"r²SCAN+rVV10": 5.67, "r²SCAN": 5.66, "PBEsol": 6.15, "LDA": 6.04, "HSE06": 5.3}, "e33_C_per_m2": {"r²SCAN+rVV10": 1.52, "r²SCAN": 1.43, "PBEsol": 1.48, "LDA": 1.58, "HSE06": 1.45}, "e31_C_per_m2": {"r²SCAN+rVV10": -0.53, "r²SCAN": -0.49, "PBEsol": -0.51, "LDA": -0.56, "HSE06": -0.5}, "e15_C_per_m2": {"r²SCAN+rVV10": -0.27, "r²SCAN": -0.25, "PBEsol": -0.26, "LDA": -0.29, "HSE06": -0.25}, "d33_pm_per_V": {"r²SCAN+rVV10": 8.9, "r²SCAN": 8.2, "PBEsol": 9.2, "LDA": 9.5, "HSE06": 8.2}, "d31_pm_per_V": {"r²SCAN+rVV10": -3.6, "r²SCAN": -3.3, "PBEsol": -3.7, "LDA": -3.9, "HSE06": -3.3}, "d15_pm_per_V": {"r²SCAN+rVV10": -3.4, "r²SCAN": -3.0, "PBEsol": -3.5, "LDA": -3.7, "HSE06": -3.0}, "d33f_pm_per_V": {"r²SCAN+rVV10": 5.64, "r²SCAN": 5.3, "PBEsol": 5.78, "LDA": 5.87, "HSE06": 5.33}, "e31f_C_per_m2": {"r²SCAN+rVV10": -1.21, "r²SCAN": -1.11, "PBEsol": -1.18, "LDA": -1.29, "HSE06": -1.13}, "thickness_coupling_kt2_percent": {"r²SCAN+rVV10": 7.2, "r²SCAN": 6.4, "PBEsol": 6.8, "LDA": 7.5, "HSE06": 6.7}, "C33_GPa": {"r²SCAN+rVV10": 269, "r²SCAN": 270, "PBEsol": 256, "LDA": 269, "HSE06": 273}, "C11_GPa": {"r²SCAN+rVV10": 302, "r²SCAN": 300, "PBEsol": 286, "LDA": 303, "HSE06": 307}, "C12_GPa": {"r²SCAN+rVV10": 143, "r²SCAN": 138, "PBEsol": 136, "LDA": 147, "HSE06": 139}, "C13_GPa": {"r²SCAN+rVV10": 121, "r²SCAN": 117, "PBEsol": 116, "LDA": 125, "HSE06": 118}, "C44_GPa": {"r²SCAN+rVV10": 81, "r²SCAN": 82, "PBEsol": 76, "LDA": 79, "HSE06": 85}, "sound_speed_along_c_km_per_s": {"r²SCAN+rVV10": 7.35, "r²SCAN": 7.35, "PBEsol": 7.16, "LDA": 7.27, "HSE06": 7.41}, "gap_eV": {"r²SCAN+rVV10": 2.83, "r²SCAN": 2.83, "PBEsol": 2.38, "LDA": 2.59, "HSE06": 3.62}, "lattice_constants_A": {"r²SCAN+rVV10": [3.267, 5.192], "r²SCAN": [3.273, 5.206], "PBEsol": [3.268, 5.197], "LDA": [3.239, 5.148], "HSE06": [3.273, 5.2]}, "what_explains_them_in_r²SCAN+rVV10": {"c_over_a": 1.589, "mean_u": 0.3835, "least_and_most_buckling_of_a_column_A": [0.47, 0.66], "volume_per_cation_site_A3": 24.0, "density_g_per_cm3": 5.366, "by_element": {"Ga": {"coordination": 4.0, "bond_A": 1.955, "bader_charge_e": 1.65, "born_charge_11_33_e": [2.69, 2.79], "shift_against_N_pm_per_MV_per_cm": 0.26, "shift_against_N_pm_per_percent_of_strain": 0.82}, "Sc": {"coordination": 4.0, "bond_A": 2.075, "bader_charge_e": 1.89, "born_charge_11_33_e": [3.02, 3.3], "shift_against_N_pm_per_MV_per_cm": 0.41, "shift_against_N_pm_per_percent_of_strain": 2.34}, "N": {"coordination": 3.9, "bond_A": 1.978, "bader_charge_e": -1.71, "born_charge_11_33_e": [-2.77, -2.92]}}, "largest_shear_stress_that_the_held_shape_leaves_GPa": 0.3, "effective_polar_frequency_11_33_per_cm": [544, 481], "ions'_part_of_the_permittivity_33": {"linear": 6.67, "between fields of ±1 MV/cm": 6.67}, "with_the_ions_clamped": {"e33_C_per_m2": -0.88, "C33_GPa": 383}, "ions'_part_of_e33_C_per_m2": {"linear": 2.4, "between strains of ±0.5%": 2.4}}}}, "changes": {"from": "GaN, stress-free", "the wurtzite phase's static permittivity along c": {"r²SCAN+rVV10": 1.96, "r²SCAN": 1.94, "PBEsol": 2.02, "LDA": 2.12, "HSE06": 1.85, "methods_agree_on_the_sign": "yes"}, "the wurtzite phase's e33, in C/m²": {"r²SCAN+rVV10": 0.73, "r²SCAN": 0.7, "PBEsol": 0.73, "LDA": 0.77, "HSE06": 0.68, "methods_agree_on_the_sign": "yes"}, "the wurtzite phase's d33 with its plane clamped, in pm/V": {"r²SCAN+rVV10": 3.68, "r²SCAN": 3.48, "PBEsol": 3.82, "LDA": 3.89, "HSE06": 3.41, "methods_agree_on_the_sign": "yes"}, "the wurtzite phase's thickness coupling kt², in %": {"r²SCAN+rVV10": 5.6, "r²SCAN": 5.0, "PBEsol": 5.3, "LDA": 5.8, "HSE06": 5.1, "methods_agree_on_the_sign": "yes"}, "the wurtzite phase's C33, in GPa": {"r²SCAN+rVV10": -135, "r²SCAN": -129, "PBEsol": -126, "LDA": -140, "HSE06": -128, "methods_agree_on_the_sign": "yes"}}, "r²SCAN+rVV10_structure_of_the_wurtzite_phase": {"cell_A": [[9.801, 0.0, 0.0], [0.0, 11.317, 0.0], [0.0, 0.0, 10.385]], "fractional_positions": {"Ga": "0.9989 0.0035 0.9999; 0.1628 0.2514 0.0012; 0.9993 0.1641 0.2512; 0.1626 0.4135 0.2488; 0.9947 0.0009 0.5019; 0.1562 0.2527 0.5012; 0.9956 0.1687 0.7515; 0.1604 0.4166 0.7522; 0.9994 0.4989 0.9993; 0.0016 0.6694 0.2529; 0.1584 0.9181 0.2549; 0.9956 0.4987 0.5028; 0.1583 0.7517 0.5043; 0.9927 0.6648 0.7484; 0.1605 0.9192 0.7481; 0.3306 0.1723 0.2590; 0.5031 0.4108 0.2554; 0.5075 0.2486 0.5010; 0.3331 0.4974 0.0054; 0.5013 0.7486 0.9975; 0.5058 0.9199 0.2546; 0.5083 0.7504 0.5036; 0.5029 0.9144 0.7474; 0.8354 0.2486 0.0004; 0.6689 0.1621 0.2555; 0.6728 0.9979 0.5035; 0.8339 0.2496 0.5030; 0.6738 0.1650 0.7487; 0.8369 0.4168 0.7528; 0.6667 0.5019 0.9987; 0.8369 0.7489 0.0001; 0.8370 0.9186 0.2523; 0.6750 0.5012 0.5042; 0.8340 0.7503 0.5015; 0.6750 0.6702 0.7525; 0.8387 0.9156 0.7494", "Sc": "0.1571 0.7504 0.9936; 0.3300 0.0007 0.0065; 0.5021 0.2538 0.0016; 0.3329 0.9962 0.4852; 0.3286 0.1646 0.7399; 0.5048 0.4183 0.7429; 0.3316 0.6711 0.2464; 0.3290 0.4965 0.4894; 0.3328 0.6677 0.7440; 0.6721 0.9960 0.9946; 0.8356 0.4136 0.2459; 0.6688 0.6699 0.2450", "N": "0.9996 0.0024 0.1893; 0.1634 0.2483 0.1911; 0.9966 0.1646 0.4398; 0.1501 0.4123 0.4354; 0.9978 0.0048 0.6896; 0.1516 0.2554 0.6882; 0.9990 0.1685 0.9404; 0.1655 0.4169 0.9424; 0.0089 0.5070 0.1865; 0.1581 0.7578 0.1928; 0.9976 0.6639 0.4422; 0.1502 0.9126 0.4414; 0.9987 0.5005 0.6914; 0.1525 0.7543 0.6943; 0.9873 0.6574 0.9344; 0.1580 0.9240 0.9353; 0.3316 0.0028 0.2145; 0.5014 0.2451 0.2033; 0.3306 0.1798 0.4494; 0.5142 0.4135 0.4458; 0.3326 0.9872 0.6874; 0.5110 0.2429 0.6891; 0.3260 0.1721 0.9405; 0.5001 0.4266 0.9419; 0.3341 0.4887 0.1990; 0.5001 0.7623 0.1846; 0.3327 0.6781 0.4507; 0.5157 0.9117 0.4414; 0.3226 0.4939 0.6870; 0.5137 0.7513 0.6906; 0.3369 0.6617 0.9489; 0.4973 0.9094 0.9346; 0.6696 0.9996 0.1958; 0.8332 0.2386 0.1884; 0.6708 0.1631 0.4441; 0.8338 0.4145 0.4460; 0.6714 0.9985 0.6939; 0.8339 0.2518 0.6912; 0.6756 0.1696 0.9354; 0.8334 0.4149 0.9444; 0.6586 0.4955 0.1862; 0.8445 0.7564 0.1880; 0.6703 0.6648 0.4450; 0.8346 0.9153 0.4413; 0.6813 0.5077 0.6922; 0.8352 0.7529 0.6891; 0.6699 0.6683 0.9439; 0.8464 0.9101 0.9365"}}, "run_times": ["one phase's search with PET-MAD, and its r²SCAN+rVV10 relaxations in our DFT code, 2 runs (96 atoms): 131 to 198 s each on 4 vCPUs (AMD EPYC).", "r²SCAN+rVV10 relaxations and responses to fields and strains, for 1 phase, in our DFT code (96 atoms): 122 s on one H200.", "the phases relaxed again in r²SCAN, in our DFT code, with steps from PET-MAD (96 atoms): 95 s on 4 vCPUs (AMD EPYC).", "r²SCAN relaxations and responses to fields and strains, for 1 phase, in our DFT code (96 atoms): 84 s on one H100.", "the phases relaxed again in PBEsol, in our DFT code, with steps from PET-MAD (96 atoms): 56 s on 4 vCPUs (AMD EPYC).", "PBEsol relaxations and responses to fields and strains, for 1 phase, in our DFT code (96 atoms): 73 s on one H200.", "the phases relaxed again in LDA, in our DFT code, with steps from PET-MAD (96 atoms): 70 s on 4 vCPUs (AMD EPYC).", "LDA relaxations and responses to fields and strains, for 1 phase, in our DFT code (96 atoms): 64 s on one H100.", "HSE06 relaxations and responses to fields and strains, for 1 phase, in our DFT code (96 atoms): 214 s on one H100."]}